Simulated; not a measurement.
{"property": "hyperfine couplings of a paramagnetic defect, as ESR and ENDOR would see them", "host": "β-Ga₂O₃", "formula": "Ga2O3", "defect": "Ti on a site of Ga next to an interstitial O", "symbol": "Ti_Ga–O_i", "charge": 0, "spin_S": "1/2", "lies_on": "site 2 of Ga's 2 kinds (6 O at a mean 2.00 Å in the crystal)", "method": "Every coupling is calculated by DFT, and not measured, in the plane-wave PAW program VASP 6.6.1 (a patched build), with the tensors as in Szász, Hornos, Marsman and Gali (Phys. Rev. B 88, 075202). Each is under its method's name: the screened hybrid HSE06; DD-PBE0, an unscreened hybrid with a share of 1/ε∞ = 0.265 of exact exchange (with ε∞ from r²SCAN in our DFT code); the meta-GGA r²SCAN; or the GGA PBEsol. With less exact exchange a trapped carrier tends to spread further. The cell has 170 sites, on r²SCAN's lattice from our DFT code, with the Γ point alone, a cutoff of 405 eV and the PAW files Ga_d_GW, O and Ti_sv. The starting structure and the spin came from an earlier search over sites, shapes and spins, in r²SCAN and HSE06 in our DFT code. HSE06 relaxed it at that spin, aiming at forces under 0.05 eV/Å. Each method was then made self-consistent at that one structure and spin, from HSE06's orbitals. The contact term includes VASP's perturbative term for the core's polarisation at O and Ti, which VASP finds with a GGA's potential in every method. It leaves out the frozen core's polarisation at Ga. The calculation is scalar-relativistic, with no spin–orbit coupling, and so has no g shift and no orbital term. It has no vibrations either. Nuclear spins, moments and abundances are from EasySpin's table, after Stone (IAEA INDC(NDS)-0658 and 0650).", "lab_check": "For transition-metal guests' own nuclei, the method missed its check against 28 measured couplings: HSE06's median error in a coupling's size was 39%, with 8 within 30%. DD-PBE0's was 39%, r²SCAN's 51% and PBEsol's 48%. Even the 16 d³ and d⁵ ions of V to Fe, which have little orbital moment, were all too small in size in HSE06, by 30 to 57%. The 5 d⁷ and d⁸ ions of Co, Ni and Cu, whose orbital term is left out, were all too large, by 15 to 216%. For nuclei other than transition-metal guests' own, the method passed its check against 73 measured couplings of 45 centres: HSE06's median error in a coupling's size was 7%, with 65 within 30%. DD-PBE0's was 7%, r²SCAN's 10% and PBEsol's 19%. HSE06's median error in 16 measured quadrupole couplings' sizes was 8%, and 58 of 71 centres had the point group of their source's model. Signs weren't checked, and many of the measured values were read from abstracts or from others' tables. Another 8 measured centres have no finished calculation.", "known_error": "In tests in HSE06 on a few centres, the largest coupling of the atom with the most spin changed by up to 7% in a cell twice as large (5 centres, in SiC, AlN, Si₃N₄ and HfO₂), by up to 3% with a higher cutoff and finer grids (9 centres), and by under 1% when relaxed further (10). In the first two of those tests, weaker couplings changed by up to 11% and 6%. All of those were at the Γ point. For five more centres in smaller cells of InGaZnO₄, In₂O₃ and ZnO, three of them at a mean-value point, the higher cutoff and finer grids changed none by over 4%. In narrower gaps the spin reaches further, and the errors are larger: for Se⁺ in Si, in PBEsol, 512 sites on a mesh changed the nearest Si's coupling by about 20%, and a weaker one by over a factor of two. Each PAW file was tested on a few small radicals or free ions, against all-electron X2C in PySCF in the same functional, with the coupling's operator by our own code. Each isotope below has VASP's error in a for the worst test with s-like spin, and for the worst with pure p or d spin, whose a comes from polarisation alone, where there was such a test. Those errors are percentages of the all-electron HSE06 value, and a positive one lies on the side away from zero. With p or d spin, much of r²SCAN's and PBEsol's difference from HSE06 in a is this error in the core's treatment, so b and the atoms' spins compare the functionals more fairly. The field gradients weren't tested in that way. Quadrupole couplings of B, Zn, Ga, Ge and In may be somewhat off. Searching 61 defects again, with three times the random moves, found a lower state at 7 of their 183 stable charges (4%).", "definitions": "Couplings are for H = S·A·I, with the state's whole spin S, and include the sign of the isotope's magnetic moment. The isotropic part a is the contact term. The axial part b is half of the dipolar principal value of largest size, so an axial tensor has a + 2b along its axis and a − b across it. At g = 2, 28.0 MHz splits a line by 1 mT. Vzz is the electric field gradient's principal value of largest size, and η is |Vxx − Vyy|/|Vzz|. In the methods other than HSE06, b and Vzz are from the principal values whose axes lie nearest to HSE06's. An atom's spin is the net spin, in electrons, of all the space that is nearer to it than to any other atom, so a vacancy's is shared among its neighbours. The parts by angular momentum are those within its PAW sphere, which misses much of a diffuse orbital and can take in some of a neighbour's. Places are in Å from the defect's middle. They and the axes are in the Cartesian frame of the primitive cell below. A small v is a vacancy.", "notes": ["In the search this charge was never the lowest, at any Fermi level in the gap, so it would be seen only out of equilibrium, as after light or irradiation."], "structure_in_HSE06": {"in_words": "One O lies between the sites, with 1 Ti at 1.93 Å, 4 O at 1.97 to 2.53 Å and 2 Ga at 2.01 to 2.38 Å. One Ti lies on a 6-fold site of Ga, with 7 O at 1.92 to 2.22 Å. Those two atoms are 1.93 Å apart.", "atoms_as_element_x_y_z_spin": ["O -0.55 -0.29 0.73 0.61", "Ti 0.55 0.29 -0.73 -0.03", "O 0.37 1.94 0.24 0.01", "O 0.97 -1.39 0.15 0.31", "O 2.53 0.39 -0.62 0.00", "Ga 0.70 -1.17 2.05 -0.01", "O -1.28 0.38 -1.60 0.00", "O 0.77 -1.16 -2.35 0.00", "O 0.77 1.85 -2.30 0.00", "O -2.51 0.41 1.57 0.09", "Ga -2.62 0.34 -0.26 0.00"]}, "spin_on_all_atoms_by_element": {"HSE06": {"Ga": -0.02, "O": 1.04, "Ti": -0.03}, "DD-PBE0": {"Ga": -0.02, "O": 1.05, "Ti": -0.03}, "r²SCAN": {"Ga": -0.01, "O": 1.04, "Ti": -0.02}, "PBEsol": {"Ga": -0.01, "O": 1.02, "Ti": -0.01}}, "isotopes": {"¹⁷O": {"I": "5/2", "γ/2π_MHz/T": -5.774, "Q_barn": -0.0256, "natural_abundance_percent": 0.038, "tests_on_radicals": {"with s-like spin": {"all_electron_a_in_HSE06_MHz": -275, "VASP's_error_percent": {"HSE06": 3, "r²SCAN": 15, "PBEsol": 6}}, "with pure p spin": {"all_electron_a_in_HSE06_MHz": -58.8, "VASP's_error_percent": {"HSE06": 5, "r²SCAN": 69, "PBEsol": 19}}, "VASP's_error_in_b_in_HSE06_percent": 2}}, "⁴⁷Ti": {"I": "5/2", "γ/2π_MHz/T": -2.404, "Q_barn": 0.302, "natural_abundance_percent": 7.44, "tests_on_radicals": {"with pure d spin": {"all_electron_a_in_HSE06_MHz": 54.8, "VASP's_error_percent": {"HSE06": 21, "r²SCAN": -7}}, "with s-like spin": {"all_electron_a_in_HSE06_MHz": -40.1, "VASP's_error_percent": {"HSE06": -18, "r²SCAN": 28, "PBEsol": -20}}, "VASP's_error_in_b_in_HSE06_percent": 6}}, "⁶⁹Ga": {"I": "3/2", "γ/2π_MHz/T": 10.248, "Q_barn": 0.171, "natural_abundance_percent": 60.108, "tests_on_radicals": {"with s-like spin": {"all_electron_a_in_HSE06_MHz": 1783, "VASP's_error_percent": {"HSE06": -1, "r²SCAN": -3, "PBEsol": 0}}, "with pure p spin": {"all_electron_a_in_HSE06_MHz": -310, "VASP's_error_percent": {"HSE06": 22, "r²SCAN": 31, "PBEsol": 5}}, "VASP's_error_in_b_in_HSE06_percent": -2}}}, "about_the_shells": "No symmetry was imposed on the runs. The approximate point group has those of the crystal's operations that keep the nearby atoms within 0.07 Å (0.2 Å in a flexible network, if its bonds match), and the main spins and their couplings within 15%, in HSE06 or on a mesh if one was run. Spins and tensors are averaged over it, since the supercell and its k-point often have less symmetry than the defect. Where they split like nuclei by more than that, the group found is too low. A shell is the nuclei of one element that lie about as far from the defect's middle and whose principal values match within about 5% of the largest, by symmetry or by chance. Its values are their mean, and its place, neighbours and axis are those of one of them. Only the defect's own atoms, those with the most spin and the most strongly coupled are given, and none that lies nearly as close to the defect's image in the next cell. The values are for one frozen structure, whose spin can be gathered on fewer atoms than ESR finds. A real centre that hops or tunnels between like distortions shows their average, and one on another of the host's sites may differ.", "approximate_point_group": "C1", "shells": [{"nucleus": "¹⁷O", "count": 1, "role": "the defect's own and the one with the most spin in HSE06", "place_Å": "-0.55 -0.29 0.73", "neighbours": "1 Ti at 1.93 Å, 1 O at 1.97 Å and 1 Ga at 2.01 Å", "spin_on_each_atom": {"HSE06": 0.614, "DD-PBE0": 0.621, "r²SCAN": 0.576, "PBEsol": 0.521}, "spin_in_its_sphere_in_HSE06": {"s": 0.009, "p": 0.545}, "isotropic_a_MHz": {"HSE06": -35.3, "DD-PBE0": -35.2, "r²SCAN": -70.4, "PBEsol": -20.5}, "core's_part_of_a_in_HSE06_MHz": 92.0, "axial_b_MHz": {"HSE06": -103, "DD-PBE0": -104, "r²SCAN": -97.5, "PBEsol": -85.9}, "principal_values_in_HSE06_MHz": [-242, 68.3, 67.3], "axis_of_b_in_HSE06": "-0.64 0.72 0.27", "quadrupole_coupling_eQVzz/h_MHz": {"HSE06": -7.8, "DD-PBE0": -7.95, "r²SCAN": -6.91, "PBEsol": -5.76}, "η_in_HSE06": 0.51}, {"nucleus": "⁴⁷Ti", "count": 1, "role": "the defect's own", "place_Å": "0.55 0.29 -0.73", "from_the_nearest_atom_with_the_most_spin_Å": 1.93, "neighbours": "7 O at 1.92 to 2.22 Å", "spin_on_each_atom": {"HSE06": -0.027, "DD-PBE0": -0.027, "r²SCAN": -0.022, "PBEsol": -0.013}, "spin_in_its_sphere_in_HSE06": {"s": -0.002, "p": -0.002, "d": -0.026}, "isotropic_a_MHz": {"HSE06": 5.8, "DD-PBE0": 5.93, "r²SCAN": 7.32, "PBEsol": 4.38}, "core's_part_of_a_in_HSE06_MHz": -1.37, "axial_b_MHz": {"HSE06": -0.25, "DD-PBE0": -0.25, "r²SCAN": -0.28, "PBEsol": -0.35}, "principal_values_in_HSE06_MHz": [6.3, 5.81, 5.3], "quadrupole_coupling_eQVzz/h_MHz": {"HSE06": 26.8, "DD-PBE0": 26.9, "r²SCAN": 26.7, "PBEsol": 26.2}, "η_in_HSE06": 0.73}, {"nucleus": "¹⁷O", "count": 1, "place_Å": "0.97 -1.39 0.15", "from_the_nearest_atom_with_the_most_spin_Å": 1.97, "neighbours": "2 Ga at 1.88 to 1.94 Å, 1 Ti at 1.95 Å and 1 O at 1.97 Å", "spin_on_each_atom": {"HSE06": 0.309, "DD-PBE0": 0.307, "r²SCAN": 0.31, "PBEsol": 0.31}, "spin_in_its_sphere_in_HSE06": {"s": 0.009, "p": 0.277}, "isotropic_a_MHz": {"HSE06": -61.5, "DD-PBE0": -62.5, "r²SCAN": -71.3, "PBEsol": -41.6}, "core's_part_of_a_in_HSE06_MHz": 47.5, "axial_b_MHz": {"HSE06": -54.9, "DD-PBE0": -54.7, "r²SCAN": -54.7, "PBEsol": -52.7}, "principal_values_in_HSE06_MHz": [-171, -7.4, -5.84], "axis_of_b_in_HSE06": "0.87 -0.36 -0.34", "quadrupole_coupling_eQVzz/h_MHz": {"HSE06": -2.27, "DD-PBE0": -2.25, "r²SCAN": -2.18, "PBEsol": -2.31}, "η_in_HSE06": 0.66}, {"nucleus": "⁶⁹Ga", "count": 1, "place_Å": "0.70 -1.17 2.05", "from_the_nearest_atom_with_the_most_spin_Å": 2.01, "neighbours": "5 O at 1.85 to 2.01 Å", "spin_on_each_atom": {"HSE06": -0.01, "DD-PBE0": -0.01, "r²SCAN": -0.009, "PBEsol": -0.006}, "spin_in_its_sphere_in_HSE06": {"s": -0.006, "p": -0.008, "d": 0.001}, "isotropic_a_MHz": {"HSE06": -99.1, "DD-PBE0": -101, "r²SCAN": -88.6, "PBEsol": -67.8}, "axial_b_MHz": {"HSE06": -2.81, "DD-PBE0": -2.91, "r²SCAN": -2.38, "PBEsol": -1.51}, "principal_values_in_HSE06_MHz": [-105, -98.1, -94.6], "axis_of_b_in_HSE06": "0.47 0.18 0.86", "quadrupole_coupling_eQVzz/h_MHz": {"HSE06": 21.5, "DD-PBE0": 21.6, "r²SCAN": 20.9, "PBEsol": 20.7}, "η_in_HSE06": 0.16}, {"nucleus": "¹⁷O", "count": 1, "place_Å": "-2.51 0.41 1.57", "from_the_nearest_atom_with_the_most_spin_Å": 2.24, "neighbours": "3 Ga at 1.84 to 1.93 Å", "spin_on_each_atom": {"HSE06": 0.089, "DD-PBE0": 0.087, "r²SCAN": 0.106, "PBEsol": 0.12}, "spin_in_its_sphere_in_HSE06": {"s": 0.004, "p": 0.079}, "isotropic_a_MHz": {"HSE06": -31.8, "DD-PBE0": -32.0, "r²SCAN": -35.7, "PBEsol": -27.2}, "core's_part_of_a_in_HSE06_MHz": 13.4, "axial_b_MHz": {"HSE06": -16.3, "DD-PBE0": -16.0, "r²SCAN": -18.9, "PBEsol": -20.2}, "principal_values_in_HSE06_MHz": [-64.4, -15.7, -15.2], "axis_of_b_in_HSE06": "0.92 -0.11 -0.38", "quadrupole_coupling_eQVzz/h_MHz": {"HSE06": 5.21, "DD-PBE0": 5.24, "r²SCAN": 4.77, "PBEsol": 4.5}, "η_in_HSE06": 0.34}, {"nucleus": "⁶⁹Ga", "count": 1, "place_Å": "-2.62 0.34 -0.26", "from_the_nearest_atom_with_the_most_spin_Å": 2.38, "neighbours": "4 O at 1.83 to 1.90 Å", "spin_on_each_atom": {"HSE06": -0.004, "DD-PBE0": -0.005, "r²SCAN": -0.004, "PBEsol": -0.003}, "spin_in_its_sphere_in_HSE06": {"s": -0.002, "p": -0.004}, "isotropic_a_MHz": {"HSE06": -35.2, "DD-PBE0": -35.6, "r²SCAN": -34.1, "PBEsol": -26.5}, "axial_b_MHz": {"HSE06": -0.87, "DD-PBE0": -0.89, "r²SCAN": -0.82, "PBEsol": -0.43}, "principal_values_in_HSE06_MHz": [-37.0, -34.9, -33.9], "axis_of_b_in_HSE06": "0.62 0.23 0.75", "quadrupole_coupling_eQVzz/h_MHz": {"HSE06": 24.9, "DD-PBE0": 25.0, "r²SCAN": 24.4, "PBEsol": 24.0}, "η_in_HSE06": 0.44}, {"nucleus": "⁶⁹Ga", "count": 1, "place_Å": "0.72 -2.84 -1.03", "from_the_nearest_atom_with_the_most_spin_Å": 3.35, "neighbours": "6 O at 1.88 to 2.14 Å", "spin_on_each_atom": {"HSE06": -0.001, "DD-PBE0": -0.001, "r²SCAN": -0.001, "PBEsol": 0.0}, "spin_in_its_sphere_in_HSE06": {"s": -0.002, "p": -0.001, "d": 0.001}, "isotropic_a_MHz": {"HSE06": -30.4, "DD-PBE0": -30.2, "r²SCAN": -33.5, "PBEsol": -27.3}, "axial_b_MHz": {"HSE06": 1.31, "DD-PBE0": 1.29, "r²SCAN": 1.25, "PBEsol": 1.49}, "principal_values_in_HSE06_MHz": [-31.8, -31.5, -27.7], "axis_of_b_in_HSE06": "0.41 0.78 0.47", "quadrupole_coupling_eQVzz/h_MHz": {"HSE06": -20.1, "DD-PBE0": -20.2, "r²SCAN": -19.6, "PBEsol": -19.3}, "η_in_HSE06": 0.43}, {"nucleus": "¹⁷O", "count": 1, "place_Å": "2.66 -2.82 -0.75", "from_the_nearest_atom_with_the_most_spin_Å": 4.35, "neighbours": "3 Ga at 1.81 to 1.96 Å", "spin_on_each_atom": {"HSE06": 0.027, "DD-PBE0": 0.026, "r²SCAN": 0.034, "PBEsol": 0.042}, "spin_in_its_sphere_in_HSE06": {"s": 0.002, "p": 0.023}, "isotropic_a_MHz": {"HSE06": -16.6, "DD-PBE0": -16.4, "r²SCAN": -19.5, "PBEsol": -19.1}, "core's_part_of_a_in_HSE06_MHz": 3.76, "axial_b_MHz": {"HSE06": -4.94, "DD-PBE0": -4.78, "r²SCAN": -6.03, "PBEsol": -7.01}, "principal_values_in_HSE06_MHz": [-26.5, -11.7, -11.6], "axis_of_b_in_HSE06": "0.65 -0.58 -0.49", "quadrupole_coupling_eQVzz/h_MHz": {"HSE06": 6.47, "DD-PBE0": 6.47, "r²SCAN": 6.25, "PBEsol": 6.2}, "η_in_HSE06": 0.16}], "agreement_between_methods": {"about": "Each is against HSE06. The overlap is 1 − Σ|s − s′|/Σ(|s| + |s′|) over all atoms, and is 1 where their spins are the same. The counts and the mean are over the shells above that have a principal value of 5 MHz or more in HSE06, and the mean is of the changes' sizes, in the principal value whose axis lies nearest to that of HSE06's largest. DD-PBE0 has nearly HSE06's share of exact exchange in this host, so their agreement is little test.", "DD-PBE0": {"overlap_of_the_atoms'_spins": 0.99, "shells_with_the_same_sign_of_a": "8 of 8", "same_strongest_shell": true, "mean_change_in_the_largest_principal_value_percent": 1}, "r²SCAN": {"overlap_of_the_atoms'_spins": 0.96, "shells_with_the_same_sign_of_a": "8 of 8", "same_strongest_shell": true, "mean_change_in_the_largest_principal_value_percent": 12}, "PBEsol": {"overlap_of_the_atoms'_spins": 0.92, "shells_with_the_same_sign_of_a": "8 of 8", "same_strongest_shell": true, "mean_change_in_the_largest_principal_value_percent": 19}}, "host_crystal": {"space_group": "C2/m", "primitive_cell_Å": ["0.0000 3.0398 0.0000", "-1.3888 0.0000 5.6410", "6.1283 -1.5199 0.0022"], "supercell_matrix": [[-2, -2, -1], [-4, 1, 0], [1, -1, -2]], "nearest_image_Å": 12.6}, "run_times": ["a rough start in PBEsol or PBEsol+U, an HSE06 relaxation, and the couplings in HSE06 and then in the three other methods, in VASP (171 atoms): 4,980 s on 32 vCPUs (Intel Xeon)."]}